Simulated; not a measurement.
{"title": "Selective deposition: binding and first reactions of SiH₃Me [methylsilane] on amorphous Al₂O₃ with 7.2 OH per nm²", "notation": "A star marks what is bound to the surface. Me is methyl.", "series": [{"series": "Selective deposition: SiH₃Me [methylsilane] on each surface", "what_changes": "the surface"}, {"series": "Selective deposition: each precursor on amorphous Al₂O₃ with 7.2 OH per nm²", "what_changes": "the precursor"}], "method": {"slab": "The slab was cut from a glass that the learned potential PET-MAD-S 1.6 quenched from the melt, and that r²SCAN+rVV10 relaxed to zero stress. Its lower part is held, and carries three split water molecules. That potential placed the water, and annealed the slab, and r²SCAN+rVV10 then chose among several forms. For this record DFT relaxed all but the 52 held atoms of the slab's 111 (Al₃₆H₁₄O₆₁), in a periodic cell of 10.36 by 10.70 Å at 90° (1.11 nm²) that is 30 Å high.", "dft": "Plane-wave PAW DFT, with a cutoff of 540 eV (around which the plane waves fade out), the Γ point alone, Gaussian smearing of 0.01 eV and a dipole correction. Each gas is one molecule in a box, at the same cutoff. Structures were converged on r²SCAN+rVV10's own forces, to 0.03 eV/Å unless a doubt says otherwise, by our optimiser, in which a learned potential only chooses the next point. Each energy is then a single point with a search for lower electronic states, magnetic ones included. The values in HSE06-D3(BJ), optB88-vdW, rev-vdW-DF2 and ωB97M-V are such single points on r²SCAN+rVV10's structures, and not those methods' own minima or saddles.", "search_for_poses": "Poses of the whole molecule were proposed by the learned potential PET-MAD-S 1.6.0 and another learned potential, from 240 starts and by brief heating. DFT relaxed 7 of the lowest. The bound state is the lowest that stayed whole, of those and of the reactions' own starts, and a lower one may exist.", "search_for_reactions": "The sorts of reaction were chosen by rule, from the molecule's groups and the face's sites. Each was searched with the potential PET-MAD (PET-MAD-S 1.6, learned from r²SCAN without spin), with D3(BJ) added, from many docked starts at a few sites of each kind and from the lowest poses, by climbing from half-made bonds and by driving them. A second search with a learned potential proposed further paths. DFT followed the likeliest paths of the likeliest sorts, going by their tops and by how firmly their products are held. A product is its own path's, and a lower one may lie at another site. A saddle has a negative curvature in DFT, and was followed down on both sides. No barrier was searched for between the gas, the bound state and a path's own start. A lower path, or another reaction altogether, may exist.", "warnings": "The optimiser's points go through the program's interface for dynamics, which can warn of a trajectory's energy whenever the search jumps to an unrelated structure. A real change of electronic state at a given structure shows against its single point, and is then listed as a doubt.", "states": "All of these are r²SCAN+rVV10's, unless a key names another method. An atom's number is its place in the cell, and a bonded neighbour is any atom within about 1.3 times the sum of the covalent radii, which at a saddle can be a mere contact. Energies count from the surface before the step, with any arriving gas far away. An imaginary wavenumber is from DFT's curvature along a direction that the optimiser's model gave, so its size is a lower limit. A slab's gap and edges are those of the whole thin slab at its k-points, surface states and underside included, so they aren't the material's own. Where a molecule has no bound empty level, its LUMO is a state of its box. The dipole is the whole cell's, and is positive where its positive end is on top. Lists of vibrations hold the other atoms still, and so can give a smaller imaginary one. Positions are those of the molecule and the atoms that hold it, with the vacuum along +z."}, "known_errors": ["This method's transition states missed our check against measurements: r²SCAN+rVV10 put 18 of 19, mostly of small molecules on silicon and metals, lower against the gas than experiments do, and was off by 0.38 eV on average (76% of their mean size, or 3.7 decades in a rate at 250 °C), and rev-vdW-DF2 by 0.30 eV (59%). A second check judged r²SCAN+rVV10's mean errors by pass marks that we fixed beforehand. Its measurements are mostly of small molecules, and its desorptions mostly of weakly bound ones, near 200 K. The 55 free-energy barriers to desorption from metals were 22% off, mostly too high, which passes, but is no better than guessing one value for all (rev-vdW-DF2 was 30% off, mostly too low, and misses). Without Au and Ag r²SCAN+rVV10's error is 32%, which would miss. The 31 on bare oxides and graphite were 18% off, which passes (rev-vdW-DF2 was 29% off, and misses). The 20 prefactors of desorption were 1.5 decades off, mostly too high, which only just passes, but is no better than guessing one value for all. The 16 free-energy barriers to a first reaction on metals were 26% off, mostly too low, which misses (rev-vdW-DF2 was 26% off, mostly too low, and misses). The 14 free-energy barriers to a layer's decomposition on metals were 51% off, mostly too high, which misses, and is no better than guessing one value for all (rev-vdW-DF2 was 50% off, and misses). The worst was four times too high, in a perfect layer that left its fragments no free site, and 3 more layers gave no value. The 10 chances that a precursor reacts at a collision were 4.2 decades off, too high in 8, which misses, and is no better than guessing one value for all (rev-vdW-DF2 was 4.0 decades off, too high in 8, and misses). About half of those references are our estimates from the dose that saturates a face, whereas the calculation is for its best site. The 12 chances that H₂ or CH₄ reacts at a collision with a metal were 1.6 decades off, too high in 12, which passes (rev-vdW-DF2 was 1.0 decades off, too high in 10, and passes). The 43 full layers' densities were 27% off, which misses. On metals the outcome was right for 42 of 43 molecules that react on heating, and 18 of 27 that leave whole, which misses. Another 5 of its slowest cases hadn't ended. No rate was checked for a precursor of Mo, Ru or Hf, on a native oxide, or for any precursor on a layer.", "In r²SCAN+rVV10, 39 bound states moved by 0.02 eV on average (1% of the binding), and by 0.2 eV at most. The tops of 34 fastest reactions moved by 0.11 eV (11% of the barrier): four were lower by 0.1 to 0.5 eV, and three were higher, the worst by 0.8 and 1.2 eV. Once a slower reaction's top fell by 0.5 eV, which made it the fastest. Both searches share their potentials and their rules for sites, so they can miss the same path.", "Outside the rates, energies are electronic ones, extrapolated to no smearing, with no zero-point, thermal or entropy terms and no spin–orbit coupling. They hold for this slab and coverage, and the slab's size wasn't varied for this case.", "The face is one ideal slab, without steps, defects or impurities other than any that its description names, and it carries one such molecule in each cell.", "These are calculated steps on ideal slabs, and no forecast of whether or where a film grows, even where the methods agree. A rule that we built on such steps called 22 of 50 published cases of selective deposition rightly (44%), where always saying “no selectivity” gets 25.", "The Al₂O₃ slab isn't in its lowest form. The values here count from the slab as it was prepared, unless they say otherwise."], "doubts": ["This is one patch of 1.1 nm² of one glass, whose sites differ from each other and from other patches'.", "Some of these results are doubtful; see the notes after them."], "binding": {"value": {"quantity": "adsorption energy, which is negative where it binds. With its sign turned it's the barrier to desorption, if none lies in the way of adsorption", "eV": {"r²SCAN+rVV10": -0.55, "HSE06-D3(BJ)": -0.63, "optB88-vdW": -0.59, "rev-vdW-DF2": -0.45, "ωB97M-V": -0.61}, "agreement": "The slab's 5 methods with dispersion agree on the sign, and span 0.18 eV, or 33% of r²SCAN+rVV10's value."}, "relaxed_poses_above_the_lowest_in_r²SCAN+rVV10_eV": "0.00, 0.00, 0.03, 0.08, 0.10, 0.16, 0.21. These are the relaxations' own energies, before any search for a lower magnetic state.", "held_by": "no bond or hydrogen bond, going by distances", "shortest_distances_Å": {"its Si to the face's O": 2.99}, "states": {"the surface alone": {"bonded_neighbours_Å": {"Al63": "O66 1.78, O48 1.82, O79 1.82, O77 1.85, O52 1.96", "O106": "H107 0.96, Al75 1.71"}, "bader_charges_e": {"Al63": 2.6, "O106": -1.44}, "gap_eV": {"r²SCAN+rVV10": 4.59, "HSE06-D3(BJ)": 5.68}, "band_edges_from_the_vacuum_eV": {"r²SCAN+rVV10": {"highest_filled": -6.72, "lowest_empty": -2.14}, "HSE06-D3(BJ)": {"highest_filled": -7.6, "lowest_empty": -1.92}}, "dipole_e_Å": -0.24}, "the free molecule": {"bonded_neighbours_Å": {"Si112": "H113 1.48, H115 1.48, H114 1.48, C116 1.87", "H114": "Si112 1.48"}, "bader_charges_e": {"Si112": 2.81, "H114": -0.7}, "homo_lumo_gap_eV": {"r²SCAN+rVV10": 8.06, "HSE06-D3(BJ)": 8.33}}, "the bound molecule": {"bonded_neighbours_Å": {"Al63": "O79 1.79, O66 1.80, O48 1.83, O77 1.84, O52 1.98", "O106": "H107 0.96, Al75 1.74", "Si112": "H113 1.48, H114 1.49, H115 1.50, C116 1.86", "H114": "Si112 1.49"}, "bader_charges_e": {"Al63": 2.6, "O106": -1.42, "Si112": 2.82, "H114": -0.71, "sum over the atoms from the gas": 0.0}, "gap_eV": {"r²SCAN+rVV10": 4.5, "HSE06-D3(BJ)": 5.56}, "dipole_e_Å": -0.23}}, "vibrations": {"method": "r²SCAN+rVV10, harmonic, with imaginary wavenumbers written as negative", "moving_atoms": "CH7O2Si", "zero_point_energy_less_the_reactants_eV": 0.05, "wavenumbers_per_cm": [3129, 3110, 3025, 2632, 2221, 2200, 2130, 1461, 1453, 1372, 1238, 992, 946, 943, 916, 884, 875, 756, 706, 657, 543, 530, 492, 433, 401, 359, 271, 165, 136, 90, 84, 70, 36]}, "positions_Å": "O48 -0.71 12.01 12.21; O52 2.22 12.15 13.28; Al63 0.31 11.93 13.73; O66 0.90 10.24 13.53; Al75 -1.21 13.22 15.77; O77 -1.00 11.54 14.97; O79 0.14 13.59 14.37; O106 -0.32 13.21 17.26; H107 -0.09 14.06 17.64; Si112 2.35 11.90 17.54; H113 2.41 13.32 17.95; H114 1.94 11.81 16.11; H115 3.76 11.41 17.57; C116 1.29 10.84 18.65; H117 0.27 11.21 18.63; H118 1.34 9.81 18.30; H119 1.66 10.87 19.68"}, "reactions": [{"sort": "exchange of its H with the face's O–H", "equation": "O–H* + SiH₃Me → O–SiH₂Me* + H₂", "reacting_bonds": {"where_the_path's_search_began": "at an OH bonded to two Al, with the proton of a neighbour, an OH bonded to one Al", "bonds_to_form": ["H104–H114", "Si112–O71"], "bonds_to_break": ["O103–H104", "Si112–H114"], "pairs_that_the_search_drew_together": ["H102–O103"], "bonds_free_to_break_or_stay": ["O71–H102"]}, "outcome": "One saddle was found on the path. The product has a lower form, which a learned potential found and DFT relaxed, and the way to it wasn't calculated.", "doubts": ["Some of these results are doubtful; see the notes after them."], "values": [{"quantity": "barrier, from the bound molecule to the highest saddle", "eV": {"r²SCAN+rVV10": 0.71, "HSE06-D3(BJ)": 0.79, "optB88-vdW": 0.86, "rev-vdW-DF2": 0.79, "ωB97M-V": 0.99}, "agreement": "The slab's 5 methods with dispersion span 0.28 eV, or 39% of r²SCAN+rVV10's value."}, {"quantity": "energy of the highest saddle, from the reactants apart", "eV": {"r²SCAN+rVV10": 0.16, "HSE06-D3(BJ)": 0.15, "optB88-vdW": 0.27, "rev-vdW-DF2": 0.34, "ωB97M-V": 0.39}, "agreement": "The slab's 5 methods with dispersion agree on the sign, and span 0.24 eV, or 150% of r²SCAN+rVV10's value."}, {"quantity": "reaction energy with all the products on the surface, from the reactants apart", "eV": {"r²SCAN+rVV10": -0.82, "HSE06-D3(BJ)": -0.81, "optB88-vdW": -0.86, "rev-vdW-DF2": -0.69, "ωB97M-V": -0.83}, "agreement": "The slab's 5 methods with dispersion agree on the sign, and span 0.17 eV, or 21% of r²SCAN+rVV10's value."}, {"quantity": "reaction energy with the by-product in the gas, from the reactants apart", "eV": {"r²SCAN+rVV10": -0.69, "HSE06-D3(BJ)": -0.67, "optB88-vdW": -0.72, "rev-vdW-DF2": -0.58, "ωB97M-V": -0.69}, "agreement": "The slab's 5 methods with dispersion agree on the sign, and span 0.14 eV, or 20% of r²SCAN+rVV10's value."}, {"quantity": "the same, with the product in its settled form", "eV": {"r²SCAN+rVV10": -0.8, "HSE06-D3(BJ)": -0.8, "optB88-vdW": -0.85, "rev-vdW-DF2": -0.71, "ωB97M-V": -0.81}, "agreement": "The slab's 5 methods with dispersion agree on the sign, and span 0.14 eV, or 18% of r²SCAN+rVV10's value."}, {"quantity": "desorption energy of the by-product, which includes the surface's relaxation afterwards, with no barrier searched for", "eV": {"r²SCAN+rVV10": 0.13, "HSE06-D3(BJ)": 0.14, "optB88-vdW": 0.14, "rev-vdW-DF2": 0.1, "ωB97M-V": 0.14}, "agreement": "The slab's 5 methods with dispersion agree on the sign, and span 0.04 eV, or 31% of r²SCAN+rVV10's value."}], "states": [{"state": "the path's start", "is": "a minimum", "energy_eV": 0.01, "lengths_Å": {"H104–H114": 1.47, "Si112–O71": 1.68, "O103–H104": 1.0, "Si112–H114": 1.58, "H102–O103": 1.0, "O71–H102": 4.31}, "bonded_neighbours_Å": {"O71": "Si112 1.68, Al88 1.80, Al89 1.91", "H102": "O103 1.00", "O103": "H104 1.00, H102 1.00, Al84 1.87", "H104": "O103 1.00", "Si112": "H113 1.48, H114 1.58, H115 1.82, O71 1.68, C116 1.88", "H114": "Si112 1.58"}, "bader_charges_e": {"O71": -1.73, "H102": 0.66, "O103": -1.36, "H104": 0.61, "Si112": 2.96, "H114": -0.71, "sum over the atoms from the gas": 0.09}, "gap_eV": {"r²SCAN+rVV10": 4.36, "HSE06-D3(BJ)": 5.13}, "dipole_e_Å": -0.2, "other_bonds_since_the_reactants": "O70–Al84 and Al89–H115 formed, and O70–Al88 and Si112–H115 parted"}, {"state": "the saddle", "is": "a saddle", "energy_eV": 0.16, "lengths_Å": {"H104–H114": 1.0, "Si112–O71": 1.66, "O103–H104": 1.21, "Si112–H114": 1.72, "H102–O103": 0.98, "O71–H102": 4.18}, "angles_deg": {"O103–H104–H114": 177, "Si112–H114–H104": 109, "H114–Si112–O71": 87, "H102–O71–Si112": 72}, "imaginary_wavenumber_per_cm": 464, "bonded_neighbours_Å": {"O71": "Si112 1.66, Al88 1.82, Al89 1.90", "H102": "O103 0.98", "O103": "H102 0.98, H104 1.21, Al84 1.79", "H104": "H114 1.00, O103 1.21", "Si112": "H113 1.48, H115 1.65, H114 1.72, O71 1.66, C116 1.87", "H114": "H104 1.00, Si112 1.72"}, "bader_charges_e": {"O71": -1.72, "H102": 0.63, "O103": -1.36, "H104": 0.48, "Si112": 2.97, "H114": -0.56}, "gap_eV": {"r²SCAN+rVV10": 4.61, "HSE06-D3(BJ)": 5.51}, "dipole_e_Å": -0.17, "other_bonds_since_the_reactants": "Al89–H115 formed"}, {"state": "the path's end", "is": "a minimum", "energy_eV": -0.82, "lengths_Å": {"H104–H114": 0.75, "Si112–O71": 1.66, "O103–H104": 3.37, "Si112–H114": 5.26, "H102–O103": 0.96, "O71–H102": 3.81}, "bonded_neighbours_Å": {"O71": "Si112 1.66, Al89 1.87, Al88 1.88", "H102": "O103 0.96", "O103": "H102 0.96, Al84 1.71", "H104": "H114 0.75", "Si112": "H113 1.49, H115 1.49, O71 1.66, C116 1.85", "H114": "H104 0.75"}, "bader_charges_e": {"O71": -1.71, "H102": 0.58, "O103": -1.43, "H104": 0.02, "Si112": 2.98, "H114": -0.03}, "gap_eV": {"r²SCAN+rVV10": 4.62, "HSE06-D3(BJ)": 5.72}, "dipole_e_Å": -0.26}, {"state": "the surface after the step", "is": "a minimum", "lengths_Å": {"Si112–O71": 1.67, "H102–O103": 0.96, "O71–H102": 3.83}, "bonded_neighbours_Å": {"O71": "Si112 1.67, Al89 1.87, Al88 1.88", "H102": "O103 0.96", "O103": "H102 0.96, Al84 1.71", "Si112": "H113 1.49, H115 1.49, O71 1.67, C116 1.85"}, "bader_charges_e": {"O71": -1.71, "H102": 0.57, "O103": -1.43, "Si112": 2.98}, "gap_eV": {"r²SCAN+rVV10": 4.63, "HSE06-D3(BJ)": 5.72}, "band_edges_from_the_vacuum_eV": {"r²SCAN+rVV10": {"highest_filled": -6.78, "lowest_empty": -2.15}, "HSE06-D3(BJ)": {"highest_filled": -7.64, "lowest_empty": -1.92}}, "dipole_e_Å": -0.25}, {"state": "the leaving gas", "is": "a molecule of H₂", "lengths_Å": {"H104–H114": 0.74}, "bonded_neighbours_Å": {"H104": "H114 0.74", "H114": "H104 0.74"}, "bader_charges_e": {"H104": 0.0, "H114": 0.0}, "homo_lumo_gap_eV": {"r²SCAN+rVV10": 10.91, "HSE06-D3(BJ)": 11.49}}, {"state": "the settled product", "bonded_neighbours_Å": {"O71": "Si112 1.66, Al89 1.87, Al88 1.88", "H102": "O103 0.96", "O103": "H102 0.96, Al84 1.72", "Si112": "H113 1.48, H115 1.49, O71 1.66, C116 1.85"}, "bader_charges_e": {"O71": -1.71, "H102": 0.58, "O103": -1.43, "Si112": 2.98}, "gap_eV": {"r²SCAN+rVV10": 4.62, "HSE06-D3(BJ)": 5.71}, "dipole_e_Å": -0.22}], "vibrations_at_its_top": {"method": "r²SCAN+rVV10, harmonic, with imaginary wavenumbers written as negative", "moving_atoms": "CH8O2Si", "zero_point_energy_less_the_reactants_eV": -0.01, "wavenumbers_per_cm": [3582, 3124, 3097, 3020, 2208, 1750, 1628, 1576, 1457, 1452, 1425, 1309, 1269, 1199, 1056, 988, 936, 881, 858, 772, 735, 674, 639, 558, 549, 450, 351, 319, 285, 273, 189, 171, 159, 120, 79, -428]}, "positions_Å": {"the saddle": "O71 8.89 6.82 15.93; Al84 8.04 10.69 15.48; Al88 9.97 7.06 14.48; Al89 7.61 5.59 15.26; H102 9.31 10.71 17.38; O103 8.76 10.01 16.98; H104 9.14 8.95 17.40; Si112 8.33 6.84 17.50; H113 9.04 6.01 18.50; H114 9.47 8.09 17.80; H115 7.30 5.64 17.03; C116 6.89 7.86 18.12; H117 6.36 8.31 17.28; H118 6.18 7.19 18.62; H119 7.18 8.65 18.81", "the surface after the step": "O71 8.88 6.65 15.96; Al84 8.00 10.71 15.66; Al88 9.94 7.04 14.45; Al89 7.62 5.60 15.06; H102 9.10 10.11 17.57; O103 8.54 9.69 16.92; Si112 9.42 6.15 17.46; H113 10.62 5.28 17.30; H115 8.30 5.34 18.02; C116 9.85 7.52 18.62; H117 8.99 8.14 18.84; H118 10.21 7.07 19.56; H119 10.65 8.15 18.24"}, "notes_on_the_results": {"doubts": ["By the path's start, Al89–H115 formed, and Si112–H115 parted too. The energies include that."]}}, {"sort": "scission of its Si–H bond", "equation": "SiH₃Me → SiH₂Me* + H*", "reacting_bonds": {"where_the_path's_search_began": "with the molecule's Si brought to an OH bonded to two Al, and its H to an Al atom bonded to five O, across the bond between those", "bonds_to_form": ["Si112–O71", "H113–Al89"], "bonds_to_break": ["Si112–H113"], "bonds_free_to_break_or_stay": ["O71–Al89"]}, "outcome": "One saddle was found on the path.", "values": [{"quantity": "barrier, from the bound molecule to the highest saddle", "eV": {"r²SCAN+rVV10": 1.01, "HSE06-D3(BJ)": 1.04, "optB88-vdW": 1.06, "rev-vdW-DF2": 0.99, "ωB97M-V": 1.13}, "agreement": "The slab's 5 methods with dispersion span 0.14 eV, or 14% of r²SCAN+rVV10's value."}, {"quantity": "energy of the highest saddle, from the reactants apart", "eV": {"r²SCAN+rVV10": 0.46, "HSE06-D3(BJ)": 0.4, "optB88-vdW": 0.47, "rev-vdW-DF2": 0.54, "ωB97M-V": 0.52}, "agreement": "The slab's 5 methods with dispersion agree on the sign, and span 0.14 eV, or 30% of r²SCAN+rVV10's value."}, {"quantity": "reaction energy with all the products on the surface, from the reactants apart", "eV": {"r²SCAN+rVV10": 0.31, "HSE06-D3(BJ)": 0.28, "optB88-vdW": 0.21, "rev-vdW-DF2": 0.31, "ωB97M-V": 0.26}, "agreement": "The slab's 5 methods with dispersion agree on the sign, and span 0.10 eV, or 32% of r²SCAN+rVV10's value."}], "states": [{"state": "the saddle", "is": "a saddle", "energy_eV": 0.46, "lengths_Å": {"Si112–O71": 1.91, "H113–Al89": 1.73, "Si112–H113": 1.7, "O71–Al89": 2.04}, "angles_deg": {"H113–Si112–O71": 77, "Al89–O71–Si112": 91, "Si112–H113–Al89": 110, "O71–Al89–H113": 73}, "imaginary_wavenumber_per_cm": 111, "bonded_neighbours_Å": {"O71": "H102 1.03, Si112 1.91, Al88 1.92, Al89 2.04", "Al89": "H113 1.73, O90 1.83, O81 1.84, O78 1.93, O71 2.04, O56 2.04", "Si112": "H114 1.49, H115 1.51, H113 1.70, C116 1.87, O71 1.91", "H113": "Si112 1.70, Al89 1.73"}, "bader_charges_e": {"O71": -1.57, "Al89": 2.57, "Si112": 2.91, "H113": -0.77, "sum over the atoms from the gas": 0.03}, "gap_eV": {"r²SCAN+rVV10": 4.32, "HSE06-D3(BJ)": 5.11}, "dipole_e_Å": -0.29}, {"state": "the path's end", "is": "a minimum", "energy_eV": 0.31, "lengths_Å": {"Si112–O71": 1.73, "H113–Al89": 1.6, "Si112–H113": 2.77, "O71–Al89": 2.33}, "bonded_neighbours_Å": {"O71": "H102 1.05, Si112 1.73, Al88 1.98, Al89 2.33", "Al89": "H113 1.60, O90 1.82, O81 1.83, O78 1.97, O71 2.33", "Si112": "H114 1.47, H115 1.49, O71 1.73, C116 1.86", "H113": "Al89 1.60"}, "bader_charges_e": {"O71": -1.59, "Al89": 2.53, "Si112": 2.94, "H113": -0.76, "sum over the atoms from the gas": 0.1}, "gap_eV": {"r²SCAN+rVV10": 4.63, "HSE06-D3(BJ)": 5.55}, "dipole_e_Å": -0.08, "other_bonds_since_the_reactants": "O56–Al89 parted"}]}], "rates": {"about": "Rates are by transition-state theory, from each named method's energies on r²SCAN+rVV10's structures, with a value for each temperature. The spread is the range of the methods' logarithms. rev-vdW-DF2 and optB88-vdW are close kin, so their agreement shows little. Gases are ideal, with their translation, rigid rotation, symmetry number and spin. Calculated vibrations are r²SCAN+rVV10's harmonic ones, of the whole molecule and of the surface's light atoms that it engages. A small imaginary one counts as real, and any under 50 cm⁻¹ is raised to that. Estimated vibrations come from a rule of ours, which turns a gas's rigid motions into soft vibrations and is fitted to calculated ones, so their prefactors are only typical ones. On 919 calculated states, most of them outside that fit, it misses the free energy's thermal part by 12% on average (about 13-fold in a rate at 280 °C), and by far more with bulky ligands, so it's shifted to match a like calculated state where there is one. Every site is taken to cover 0.2 nm², to match the calculated one, to ignore its neighbours and to trap each molecule that strikes it while it's empty. Desorption follows from that by detailed balance. “At once” marks a constant over kT/h, about 10¹³ s⁻¹, where this theory fails and no spread is given. A reaction's rate is how fast an unreacted site is converted for good, if that were its only reaction. A product can fall back until its by-product leaves, or until a further step uses it up, which is assumed to take a second. Only the time that a site spends unreacted is counted, so a rate can exceed that step's. The rate includes the wait for a molecule, so it can't exceed the collisions, and methods that all reach that limit may still differ on the barrier. Tunnelling, other conformers and a weakly bound molecule's free gliding are left out, so the spread isn't the whole error. These are single steps on an ideal face, and not rates of growth.", "celsius": [150, 250, 350, 450], "gas_pressure_Pa": 10, "log10_collisions_with_a_site_per_second": [4.6, 4.5, 4.5, 4.5], "the_whole_molecule": {"vibrations": "calculated", "entropy_of_adsorption_J_per_mol_K_at_250_C_and_1_bar": -141, "desorption": {"log10_prefactor_per_second_at_250_C": 15.7, "arrhenius_activation_energy_eV_at_250_C": {"r²SCAN+rVV10": 0.42, "rev-vdW-DF2": 0.32, "optB88-vdW": 0.46, "HSE06-D3(BJ)": 0.51, "ωB97M-V": 0.48}, "log10_rate_constant_per_second": {"r²SCAN+rVV10": [10.6, 11.6, 12.2, 12.7], "rev-vdW-DF2": [11.8, 12.5, 13.0, "at once"], "optB88-vdW": [10.2, 11.2, 11.9, 12.4], "HSE06-D3(BJ)": [9.6, 10.8, 11.5, 12.1], "ωB97M-V": [9.9, 11.0, 11.8, 12.3], "spread": [2.2, 1.7, 1.5, null]}}, "log10_share_of_sites_taken_if_it_did_not_react": {"r²SCAN+rVV10": [-6.0, -7.1, -7.7, -8.2], "rev-vdW-DF2": [-7.2, -8.0, -8.5, -8.9], "optB88-vdW": [-5.6, -6.7, -7.4, -7.9], "HSE06-D3(BJ)": [-5.0, -6.2, -7.0, -7.6], "ωB97M-V": [-5.3, -6.5, -7.3, -7.8], "spread": [2.2, 1.8, 1.5, 1.3]}}, "reactions": [{"equation": "O–H* + SiH₃Me → O–SiH₂Me* + H₂", "vibrations": "calculated", "over_its_transition_state_from_the_bound_molecule": {"log10_prefactor_per_second_at_250_C": 10.5, "arrhenius_activation_energy_eV_at_250_C": {"r²SCAN+rVV10": 0.6, "rev-vdW-DF2": 0.67, "optB88-vdW": 0.74, "HSE06-D3(BJ)": 0.67, "ωB97M-V": 0.87}, "log10_rate_constant_per_second": {"r²SCAN+rVV10": [3.4, 4.7, 5.7, 6.3], "rev-vdW-DF2": [2.5, 4.0, 5.1, 5.8], "optB88-vdW": [1.6, 3.3, 4.5, 5.3], "HSE06-D3(BJ)": [2.5, 4.0, 5.1, 5.8], "ωB97M-V": [0.1, 2.1, 3.4, 4.4], "spread": [3.3, 2.6, 2.3, 1.9]}}, "log10_reverse_rate_constant_per_second": {"r²SCAN+rVV10": [-1.8, 0.4, 1.9, 2.9], "rev-vdW-DF2": [-2.3, 0.0, 1.5, 2.6], "optB88-vdW": [-3.6, -1.1, 0.6, 1.9], "HSE06-D3(BJ)": [-1.6, 0.6, 2.0, 3.0], "ωB97M-V": [-4.6, -1.9, -0.1, 1.3], "spread": [3.0, 2.5, 2.1, 1.7]}, "desorption_of_its_by_product": {"log10_rate_constant_per_second": {"r²SCAN+rVV10": ["at once", "at once", "at once", "at once"], "rev-vdW-DF2": ["at once", "at once", "at once", "at once"], "optB88-vdW": ["at once", "at once", "at once", "at once"], "HSE06-D3(BJ)": ["at once", "at once", "at once", 13.2], "ωB97M-V": ["at once", "at once", "at once", 13.2]}}, "log10_chance_that_a_colliding_molecule_reacts_before_it_leaves": {"r²SCAN+rVV10": [-7.2, -6.8, -6.6, -6.3], "rev-vdW-DF2": [-9.3, -8.5, -8.0, -7.5], "optB88-vdW": [-8.5, -7.9, -7.5, -7.1], "HSE06-D3(BJ)": [-7.1, -6.7, -6.5, -6.2], "ωB97M-V": [-9.9, -9.0, -8.4, -7.9], "spread": [2.8, 2.3, 1.9, 1.7]}, "log10_rate_per_site_per_second_if_it_were_the_only_reaction": {"r²SCAN+rVV10": [-2.6, -2.3, -2.1, -1.9], "rev-vdW-DF2": [-4.7, -4.0, -3.5, -3.1], "optB88-vdW": [-4.0, -3.4, -3.0, -2.7], "HSE06-D3(BJ)": [-2.5, -2.2, -2.0, -1.8], "ωB97M-V": [-5.3, -4.4, -3.9, -3.4], "spread": [2.8, 2.2, 1.9, 1.6]}}, {"equation": "SiH₃Me → SiH₂Me* + H*", "note": "By r²SCAN+rVV10 at 150 °C its product mostly falls back, so its rate rests on the assumed further step, and would be higher if that is quicker.", "vibrations": "calculated and estimated", "over_its_transition_state_from_the_bound_molecule": {"log10_prefactor_per_second_at_250_C": 10.5, "log10_rate_constant_per_second": {"r²SCAN+rVV10": [-1.4, 0.9, 2.4, 3.5], "rev-vdW-DF2": [-1.2, 1.1, 2.6, 3.7], "optB88-vdW": [-2.0, 0.4, 2.0, 3.2], "HSE06-D3(BJ)": [-1.7, 0.6, 2.2, 3.3], "ωB97M-V": [-2.9, -0.3, 1.4, 2.7], "spread": [1.7, 1.4, 1.2, 1.0]}}, "log10_rate_per_site_per_second_if_it_were_the_only_reaction": {"r²SCAN+rVV10": [-18.7, -17.9, -17.3, -16.9], "rev-vdW-DF2": [-18.7, -17.9, -17.3, -16.9], "optB88-vdW": [-17.5, -16.9, -16.5, -16.2], "HSE06-D3(BJ)": [-18.4, -17.6, -17.1, -16.7], "ωB97M-V": [-18.1, -17.4, -16.9, -16.5], "spread": [1.2, 1.0, 0.8, 0.7]}}]}, "notes_on_the_results": {"doubts": ["One of the face's protons moved to, or well towards, another atom under the bound molecule. The binding includes that, and no barrier to it was searched for."]}, "run_times": ["placing of the adsorbate's starts, by geometry alone: 2 s on 4 vCPUs (Intel Xeon).", "relaxations with a learned potential, and not DFT, 2 runs (119 atoms): 3 to 33 s each on one shared H100.", "anneals by molecular dynamics, and relaxations with a learned potential, and not DFT, 3 runs (117 to 119 atoms): 40 to 62 s each on one shared H100.", "search for poses with the learned potential PET-MAD-S 1.6.0 and D3 (119 atoms): 1,906 s on 16 vCPUs (AMD EPYC).", "r²SCAN+rVV10 relaxation, with the learned potential PET-MAD choosing the steps, 14 runs (111 to 119 atoms): 34 to 517 s each on 16 vCPUs (AMD EPYC, Intel Xeon).", "r²SCAN+rVV10 single point, with a search for lower electronic states, 14 runs (111 to 119 atoms): 37 to 141 s each on 16 vCPUs (AMD EPYC, Intel Xeon).", "r²SCAN+rVV10 relaxation of a molecule in the DFT code, with the learned potential PET-MAD choosing the steps, 2 runs (2 to 8 atoms): 20 to 48 s each on 8 vCPUs (Intel Xeon).", "r²SCAN+rVV10 single point of a molecule in the DFT code, with a search for lower electronic states, 2 runs (2 to 8 atoms): 16 to 29 s each on 8 vCPUs (AMD EPYC).", "search for the step's paths with the learned potential PET-MAD and D3(BJ), 2 runs (119 atoms): 5,790 to 5,795 s each on 16 vCPUs (AMD EPYC).", "first guesses at the step's saddles with the learned potential PET-MAD and D3(BJ), 2 runs (119 atoms): 361 to 518 s each on 16 vCPUs (AMD EPYC, Intel Xeon).", "searches for saddles and their ends with a learned potential, and not DFT, 6 runs (119 atoms): 34 to 363 s each on one shared H100.", "turning groups about their bonds, with no energies, 2 runs: 2 to 3 s each on 4 vCPUs (AMD EPYC).", "checks of the proposed structures with the learned potential PET-MAD and D3(BJ), 2 runs (119 atoms): 206 to 738 s each on 8 vCPUs (AMD EPYC).", "r²SCAN+rVV10 search for saddles and their ends in the DFT code, with the learned potential PET-MAD choosing the steps, 2 runs (119 atoms): 646 to 660 s each on 32 vCPUs (AMD EPYC, Intel Xeon).", "rev-vdW-DF2 single point, with a search for lower electronic states, 3 runs (111 to 119 atoms): 30 to 38 s each on 16 vCPUs (AMD EPYC).", "optB88-vdW single point, with a search for lower electronic states, 3 runs (111 to 119 atoms): 39 to 52 s each on 16 vCPUs (AMD EPYC, Intel Xeon).", "HSE06-D3(BJ) single point, with a search for lower electronic states, 2 runs (117 to 119 atoms): 214 to 412 s each on 16 vCPUs (Intel Xeon).", "ωB97M-V single point, with a search for lower electronic states, 2 runs (117 to 119 atoms): 288 to 517 s each on 16 vCPUs (AMD EPYC).", "rev-vdW-DF2 single point of a molecule in the DFT code, with a search for lower electronic states, 2 runs (2 to 8 atoms): 25 to 30 s each on 8 vCPUs (Intel Xeon).", "optB88-vdW single point of a molecule in the DFT code, with a search for lower electronic states, 2 runs (2 to 8 atoms): 24 to 26 s each on 8 vCPUs (Intel Xeon).", "HSE06-D3(BJ) single point of a molecule in the DFT code, with a search for lower electronic states, 2 runs (2 to 8 atoms): 21 to 25 s each on 8 vCPUs (Intel Xeon).", "ωB97M-V single point of a molecule in the DFT code, with a search for lower electronic states, 2 runs (2 to 8 atoms): 74 to 96 s each on 8 vCPUs (Intel Xeon).", "HSE06-D3(BJ) single point, with a search for lower electronic states (111 atoms): 14 s on one H200.", "ωB97M-V single point, with a search for lower electronic states (111 atoms): 23 s on one H200.", "rev-vdW-DF2 single points on 4 structures in the DFT code, with a search for lower electronic states (119 atoms): 499 s on 16 vCPUs (Intel Xeon).", "optB88-vdW single points on 4 structures in the DFT code, with a search for lower electronic states (119 atoms): 199 s on 16 vCPUs (AMD EPYC).", "HSE06-D3(BJ) single points on 4 structures in the DFT code, with a search for lower electronic states (119 atoms): 1,665 s on 16 vCPUs (Intel Xeon).", "ωB97M-V single points on 4 structures in the DFT code, with a search for lower electronic states (119 atoms): 2,037 s on 16 vCPUs (AMD EPYC).", "rev-vdW-DF2 single points on 3 structures in the DFT code, with a search for lower electronic states (119 atoms): 110 s on 16 vCPUs (AMD EPYC).", "optB88-vdW single points on 3 structures in the DFT code, with a search for lower electronic states (119 atoms): 231 s on 16 vCPUs (Intel Xeon).", "HSE06-D3(BJ) single points on 3 structures in the DFT code, with a search for lower electronic states (119 atoms): 385 s on 16 vCPUs (AMD EPYC).", "ωB97M-V single points on 3 structures in the DFT code, with a search for lower electronic states (119 atoms): 1,141 s on 16 vCPUs (AMD EPYC).", "r²SCAN+rVV10 force constants by finite differences in the DFT code, 6 runs (111 to 119 atoms): 109 to 1,913 s each on 16 vCPUs (AMD EPYC, Intel Xeon).", "r²SCAN+rVV10 force constants by finite differences in the DFT code, 2 runs (2 to 8 atoms): 79 to 582 s each on 8 vCPUs (Intel Xeon)."]}